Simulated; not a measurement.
{"formula": "Mg8CuZn2", "space_group": "C2/m", "property": "optical response and colour of a metal", "method": {"name": "r²SCAN", "program": "dft", "known_error": "In our tests on 21 metals, its reflectance near 633 nm missed the measured one by 4 percentage points in the median, but by 19 to 28 in copper, TiN and AuAl₂, and in an earlier test by 38 in VN."}, "notes": ["The spectrum is that of independent particles, without local fields or spin–orbit coupling. The free electrons' damping isn't calculated, but taken as 0.1 eV. The transitions between bands are smeared by 0.1 eV, and their lifetimes, which would smooth peaks and dips, are left out.", "A reflectance is a flat surface's at normal incidence, and the colour is that of its mirror reflection in daylight. They and ε are means over polarisations. The film is free-standing and has that mean ε, and the sunlight is AM1.5G. The sphere is far smaller than the wavelength, and a value for a range is a mean over photon energy.", "The lowest plasmon is taken as the first energy at which ε₁ rises through zero with an ε₂ under 2, or under 5 if that zero is sharp. The strongest peak of energy loss can lie far higher. Over 8 eV ε₁ often grazes zero, so the plasmon can be many eV wide, and another zero could have counted. Its energy hasn't been tested against measurement."], "structure": {"cell": {"a": 15.39, "b": 4.598, "c": 6.538, "beta": 112.67}, "sites": [["Mg", "4i", 0.1008, 0, 0.4359], ["Mg", "4i", 0.162, 0, 0.9337], ["Mg", "4i", 0.3106, 0, 0.7351], ["Mg", "4i", 0.4797, 0, 0.22], ["Cu", "2a", 0, 0, 0], ["Zn", "4i", 0.3194, 0, 0.3212]], "relaxed_in": "r²SCAN", "starting_structure": "a calculated one from the Alexandria database"}, "values": {"unscreened_plasma_energy_of_free_electrons_eV": 6.44, "least_unscreened_plasma_energy_over_polarisations_eV": 6.22, "polarisation_of_plasmon_and_onset": "none, as they are those of the mean ε", "lowest_plasmon_eV": 11.39, "interband_onset_eV": null, "reflectance_percent": {"450 nm": 85, "550 nm": 84, "633 nm": 82, "650 nm": 82}, "permittivity_at_633_nm": {"ε1": -30, "ε2": 21}, "interband_ε2": {"0.5 eV": 99, "0.75 eV": 45, "1 eV": 42, "1.25 eV": 60, "1.5 eV": 45, "2 eV": 20, "3 eV": 5.0, "5 eV": 1.3}, "plasmonic_quality_−ε1/ε2_at_633_nm": 1.4, "colour_CIELAB": {"L*": 93, "a*": 0, "b*": -1, "C*": 1}, "sunlight_absorbed_by_an_opaque_piece_percent": 18, "daylight_through_a_10_nm_film_percent": 17, "width_of_hyperbolic_range_eV": 0.0, "absorption_of_a_small_sphere_in_water_um2_per_um3": {"400 to 700 nm": 6.9, "700 to 1350 nm": 2.2}, "mean_interband_ε2_from_800_to_2500_nm": 53}, "ground_state": {"method": "r²SCAN", "program": "dft", "energy_above_hull_meV_per_atom": 53, "magnetic_order": "none"}, "notes_on_the_results": {"notes": ["The free electrons' plasma energy is 6.44 eV (6.6 at 18° from c, 6.5 along b and 6.2 at 41° from a). With the transitions between bands, the lowest plasmon lies at 11.39 eV, where the mean ε₁ rises through zero and ε₂, with the free electrons' part, is 0.25.", "Up to 8 eV, the mean ε₂ of the transitions between bands has a local peak of 60 at 1.3 eV. It is already over 1 at 0.3 eV, the lowest energy that is looked at, so no onset is given. A clear window, in which it stays under 1 just above the plasmon, is looked for only where the plasmon lies under 5 eV.", "At 633 nm, depending on the polarisation, the reflectance runs from 80 to 84%, a contrast of 4 points.", "The absorption of a small sphere of it in water has no strong, clear peak between 0.5 and 5 eV, but rises to 255 μm² per μm³ by 5 eV. The sphere's plasmon needs ε₁ near −3.5 and a small ε₂."]}, "run_times": {"this_property": ["r²SCAN single point with independent-particle optics (11 atoms, 336 k-points, 126 bands, k·p interpolation between the k-points): 44 s on 16 vCPUs (AMD EPYC)."]}}